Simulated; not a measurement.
{"formula": "Zn5Se4S", "space_group": "R3m", "property": "piezoelectric response", "method": {"name": "r²SCAN, from the Berry phases and stresses of strained cells, the Born charges and the vibrations at Γ, at 0 K", "program": "dft", "known_error": "In our tests of r²SCAN on three crystals like wurtzite, d₃₃ was 2 to 20% from the measured one, and a soft crystal's coefficients, or those whose electrons' and atoms' parts largely cancel, can be much further off."}, "notes": ["The coefficients are the independent ones of one domain, in Voigt's notation, with x along a and y in the plane of a and b. e is for a held strain, and d for a free crystal.", "The remaining notes are on the crystal's structure and ground state.", "The gap in r²SCAN is typically 20 to 30% too narrow, by our tests."], "caution": "Some of these results are doubtful; see the notes after them.", "structure": {"cell": {"a": 3.967, "c": 48.601}, "sites": [["Zn", "3a", 0, 0, 0], ["Zn", "3a", 0, 0, 0.1978], ["Zn", "3a", 0, 0, 0.3956], ["Zn", "3a", 0, 0, 0.5988], ["Zn", "3a", 0, 0, 0.7968], ["Se", "3a", 0, 0, 0.1474], ["Se", "3a", 0, 0, 0.5484], ["Se", "3a", 0, 0, 0.7464], ["Se", "3a", 0, 0, 0.9494], ["S", "3a", 0, 0, 0.3476]], "relaxed_in": "r²SCAN", "starting_structure": "a calculated one from the Materials Project"}, "values": {"largest_longitudinal_e_C_per_m2": 0.04, "largest_longitudinal_d_pC_per_N": 0.4, "largest_shear_d_pC_per_N": 0.6, "size_of_hydrostatic_d_pC_per_N": 0.1, "largest_longitudinal_g_mV_m_per_N": 5.1, "largest_thickness_coupling_k2_percent": 0.0, "largest_shear_thickness_coupling_k2_percent": 0.0, "largest_clamped_film_e31f_C_per_m2": 0.02, "largest_harvesting_figure_GPa": 0.0, "e_C_per_m2": {"e15": 0.01, "e22": 0.01, "e31": 0.01, "e33": -0.04}, "d_pC_per_N": {"d15": 0.3, "d22": 0.1, "d31": 0.1, "d33": -0.4}, "elastic_constants_GPa": {"C11": 117, "C12": 46.7, "C13": 39.2, "C33": 126, "C44": 26.9, "C14": -11.1}}, "ground_state": {"method": "r²SCAN", "program": "dft", "energy_above_hull_meV_per_atom": 8, "magnetic_order": "none"}, "notes_on_the_results": {"notes": ["The longitudinal e is largest in size along c, at −0.04 C/m². Of that, +0.79 comes from the electrons with the atoms held, and −0.83 from the atoms' shifts, to which the vibration at 209 cm⁻¹ (53% Zn and 46% Se, by kinetic energy) gives −0.69.", "A plate's most nearly longitudinal thickness vibration has a coupling k² of under 0.1%, however the plate is cut. A shear thickness vibration's k² is under 0.1% in any cut.", "In a film that its substrate holds in the plane, the transverse coefficient e₃₁,f, which is the charge on its faces for a stretch in the plane, is up to 0.02 C/m² in size, with the film's normal along (x, y, z) = (0.00, −0.83, 0.56). The harvesting figure e₃₁,f²/ε is under 0.1 GPa.", "In size, the largest longitudinal d is 0.4 pC/N, along c. The largest voltage coefficient g of a plate with electrodes on its faces, which is d over the free crystal's permittivity, both along its normal, is 5.1 mV m/N, along c. The largest shear coefficient of any cut is 0.6 pC/N in size, with the field along (x, y, z) = (0.00, 0.56, 0.83), and the shear in a plane that contains the field. The hydrostatic coefficient, which is the polarisation that an equal pressure on all sides gives, is 0.1 pC/N in size. For a field along the polar axis, in whichever sense gives the larger result, the least of the three principal strain coefficients is −0.1 pC/N. That is no further from zero than its error of 0.8 pC/N, so its sign isn't settled.", "No total e here reaches 0.1 C/m², and two programs' values can differ by 0.02 C/m², so e and the figures that follow from it are rough."]}, "run_times": {"this_property": ["r²SCAN DFPT Γ-point phonons, permittivity and Born charges with their ground state (10 atoms, 100 k-points, 240-point k-mesh for the field's response in a reduced basis): 7.8 min on 16 vCPUs (AMD EPYC).", "r²SCAN single point with Berry-phase polarisation, 5 runs (10 atoms, 9×9×9 k-mesh): 36 to 96 s each on 16 vCPUs (AMD EPYC), summing to 6.5 min.", "Together these used 3.8 vCPU-hours."]}}